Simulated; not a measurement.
{"property": "capture of carriers at a defect's level", "host": "α-Al₂O₃", "formula": "Al2O3", "space_group": "R-3c", "defect": "Hf on a site of Al next to Si on a site of Al", "symbol": "Hf_Al–Si_Al", "level": "(+2/+1)", "method": "Every value is calculated by DFT, and not measured, in our plane-wave PAW DFT code. Each is under its method's name: the screened hybrid HSE06; DD-r²SCAN, which is r²SCAN with a share of 1/ε∞ = 0.322 of unscreened exact exchange; the middle-range hybrid HISS; or plain r²SCAN, whose gap is too narrow. The cell has 190 sites, on r²SCAN's lattice, with one mean-value k-point and smooth cutoffs centred on 510 eV (HSE06 and HISS) and 540 eV (DD-r²SCAN and r²SCAN). Each charge's start came from a search of many sites, shapes and spins in r²SCAN and HSE06, on an earlier build. HSE06 relaxed those starts. To find two states that a downhill path joins, one charge's structure is then given the other charge and relaxed. Each method relaxed both states at those spins, and followed each along the line through the minima, with closed shells kept unpolarised. Lower electronic states were searched for at both minima's structures, and not at the other points. The points take a looser SCF tolerance than the default, which moved a test's energy by under 0.2 meV. Where the carrier leaves its orbital on the defect, the difference of the two curves is extended as a straight line. Levels have Kumagai and Oba's correction (Phys. Rev. B 89, 195205), and count from that method's own band edges. The ions beyond the cell are added, as a second vibration that a point charge displaces, to the relaxation energies, Huang–Rhys factors, light, barriers and cross-sections. Cross-sections follow Alkauskas, Yan and Van de Walle (Phys. Rev. B 90, 075202), on each method's anharmonic curves. All take HSE06's electron–phonon coupling with the bands within 26 meV of the edge, uncorrected for the cell's charge, and a point charge's Sommerfeld factor at HSE06's harmonic mean mass. That analysis is by our own code. There is no spin–orbit coupling, dispersion term, vibrational entropy or narrowing of the gap by vibrations.", "lab_check": {"result": "This kind missed most of the marks that were set before it was compared with measurements. Only its levels passed. The figures are HSE06's, mostly for Si, Ge and GaN, and no gate oxide or silicon nitride was checked.", "levels": "Passed in HSE06 and DD-r²SCAN, and missed in the other two. 55 of 57 were found, and missed by 0.13 eV on average (10% of the gap), and by up to 0.67. DD-r²SCAN's missed by 0.13, HISS's by 0.18 and r²SCAN's by 0.28. Differences within a host missed by 0.14 eV, which is 90% of their mean size, though those over 0.2 eV had the right sign in 93% of pairs. The only three in oxides (Ga₂O₃ and ZnO) were all about 0.4 eV too shallow (34 to 71% of their depth). HSE06's gaps of GaN and AlN are 8% too narrow, and the other hybrids' 5 to 16% too wide. Oxides' gaps may be further off.", "relaxation_energies": "Missed. 20 were too large by 0.17 eV on average (53% of the measured mean), as an offset and not a factor, and the other hybrids' were larger still. In GaN about 0.07 eV of that comes from how the measured ones are defined. Changes within a host were good to 28%, and those over 0.1 eV had the right sign in 96% of pairs. Ten phonon energies were 37% too low, largely as they leave out the ions beyond the cell.", "light": "Missed. All 16 energies were too low, by 0.45 eV on average (17%; DD-r²SCAN's missed by 12% and HISS's by 11%) and by up to 1.3 in ZnO, though changes over 0.2 eV within a host all had the right sign. Ten widths in GaN were within 11% on average, but their order was unreliable.", "cross_sections": "Missed badly. 30 of 44 got a value. The 16 that release under three times their relaxation energy were off by a median factor of 10, and by up to 10⁵. The other 14 were off by a median factor of about 6,000, and by up to 10¹⁰ or more, nearly all too low, as were all 7 at attractive centres.", "barriers": "Missed. The cross-sections' own had a value for only 11, which missed by 0.02 eV on average, or as much as their size. Of the 16 classical barriers on the curves, 8 were under 0.1 eV, and the rest were 0.12 to 2.3 eV. So a high barrier or a small cross-section here doesn't show that the real capture is slow."}, "known_error": "A random sample, of 69 levels of 25 defects, was repeated in HSE06 in a cell about twice as large, at one k-point. In gaps over 2 eV the levels moved by 0.3% of the gap on average, the relaxation energies by 1.5% of their mean and the barriers by 5% of theirs. In narrower gaps those were 1.3%, 7% and 27%, the last mostly in a few cases. Cross-sections typically moved under twofold, but at worst by over 10⁵ (in Ge). By the later, fuller set of those repeats, about one in nine distances between the minima, and one in seven Huang–Rhys factors, moved by 10% or more. Searching 26 crossings in all coordinates changed their barriers by about 20% of their mean, and lowered 5 by over 0.1 eV. In a small cell, VASP's HSE06 repeated 172 sums of the two relaxation energies to 0.3% of their mean in the wider gaps, and to 0.5% in the narrower. In one more it ended in another electronic state, and was 55% higher. A barrier that rests on an extended curve is rough. Searching 61 defects again, with three times the random moves, found a lower state at 7 of their 183 stable charges (4%).", "definitions": "Q is the mass-weighted distance along the straight line from the higher charge's minimum (x = 0) to the lower's (x = 1). A charge's relaxation energy is its energy at the other's structure above its own minimum. Its phonon energy is from the cell's curvature along Q about that minimum, and its Huang–Rhys factor counts the phonons in its relaxation. A barrier on the curves is the least classical energy at which the two states meet, with the carrier at its band's edge. Tunnelling or a crossing off the line can make a real activation energy far lower, and a repulsive centre's field adds to it. Marcus's is (released − λ)²/4λ, for the mean relaxation energy λ, where the two are within twofold. A capture is inverted if it releases more than the final charge's relaxation energy. Light's energies are vertical ones, between the level and that band's edge. They're given where they lie in the gap and both charges keep the carrier on the defect, and don't show that it glows. A width is at half height, for a Gaussian. It takes one vibration along the line for all those in the cell, and so is narrower than they would give wherever soft and stiff ones both take part. A cross-section is for direct capture by many phonons alone, into one final structure, and is the coefficient over √(3kT/m), with the density-of-states mass. It leaves out capture through excited or hydrogen-like states, other vibrations, Auger capture and light, so a real one can be far larger. The carrier is taken to be in its band, though many oxides trap holes by themselves. A host's atom between the sites, with an empty site beside it, has sometimes just swung aside by about 1 Å, with its bonds whole. A small v is a vacancy.", "notes_with_values_in_HSE06_unless_they_name_another_method": ["Some of these results are doubtful; see the notes after them."], "band_gap_eV": {"HSE06": 8.11, "DD-r²SCAN": 10.15, "HISS": 9.45, "r²SCAN": 7.15}, "level_above_valence_band_eV": {"HSE06": 5.96, "DD-r²SCAN": 6.9, "HISS": 6.58, "r²SCAN": 5.07}, "distance_between_the_minima_u½Å": {"HSE06": 6.39, "DD-r²SCAN": 6.45, "HISS": 6.41, "r²SCAN": 6.51}, "longest_move_of_an_atom_Å": {"HSE06": 0.4, "DD-r²SCAN": 0.4, "HISS": 0.4, "r²SCAN": 0.41}, "part_of_each_relaxation_energy_from_ions_beyond_the_cell_eV": 0.39, "states": [{"charge": 2, "net_spin_μB": 0, "structure_in_HSE06": "One Hf lies on a 6-fold site of Al, with 6 O at 1.96 to 2.15 Å. One Si lies on a 6-fold site of Al, with 6 O at 1.74 to 1.91 Å. Those two atoms are 2.84 Å apart.", "relaxation_energy_eV": {"HSE06": 3.19, "DD-r²SCAN": 3.33, "HISS": 3.37, "r²SCAN": 3.08}, "phonon_energy_meV": {"HSE06": 31, "DD-r²SCAN": 32, "HISS": 32, "r²SCAN": 30}, "Huang_Rhys_factor": {"HSE06": 93.0, "DD-r²SCAN": 95.0, "HISS": 95.0, "r²SCAN": 92.0}}, {"charge": 1, "net_spin_μB": 1, "structure_in_HSE06": "One Hf lies on a 6-fold site of Al, with 6 O at 2.04 to 2.08 Å. One Si lies on a 6-fold site of Al, with 3 O at 1.68 Å. Those two atoms are 2.71 Å apart.", "relaxation_energy_eV": {"HSE06": 1.5, "DD-r²SCAN": 1.63, "HISS": 1.58, "r²SCAN": 1.53}, "phonon_energy_meV": {"HSE06": 27, "DD-r²SCAN": 28, "HISS": 28, "r²SCAN": 26}, "Huang_Rhys_factor": {"HSE06": 45.0, "DD-r²SCAN": 48.0, "HISS": 46.0, "r²SCAN": 47.0}}], "electron_capture": {"reaction": "Hf_Al–Si_Al(+2) + e⁻ → Hf_Al–Si_Al(+1)", "centre": "attractive", "energy_released_eV": {"HSE06": 2.16, "DD-r²SCAN": 3.25, "HISS": 2.86, "r²SCAN": 2.08}, "barrier_rests_on_an_extended_curve_in": "DD-r²SCAN and HISS", "barrier_on_the_curves_eV": {"HSE06": "not found, as the level stops moving", "DD-r²SCAN": 0.01, "HISS": 0.05, "r²SCAN": "not found, as the level stops moving"}, "emitted_light_eV": {"HSE06": 0.66, "DD-r²SCAN": 1.62, "HISS": 1.28, "r²SCAN": 0.55}, "absorbed_light_that_frees_the_carrier_eV": {"HSE06": 5.34, "DD-r²SCAN": 6.58, "HISS": 6.23, "r²SCAN": 5.16}, "doubts_on_the_cross_section": "An attractive centre often captures much faster through its hydrogen-like states. A value over 1.1e-13 cm² passes what s-wave scattering allows at 300 K, so it only shows that the capture is very fast.", "direct_multiphonon_cross_section_at_300_K_cm²": {"DD-r²SCAN": 2.6e-13, "HISS": 7.2e-14}, "its_range_among_the_hybrids_in_decades": 0.6, "in_HSE06": {"coupling_eV_per_u½Å": 0.025, "coupling_taken_at": "Hf_Al–Si_Al(+1)", "Sommerfeld_factor_at_300_K": 20.0}}, "hole_capture": {"reaction": "Hf_Al–Si_Al(+1) + h⁺ → Hf_Al–Si_Al(+2)", "centre": "repulsive", "energy_released_eV": {"HSE06": 5.96, "DD-r²SCAN": 6.9, "HISS": 6.58, "r²SCAN": 5.07}, "barrier_on_the_curves_eV": {"HSE06": 1.44, "DD-r²SCAN": "over 2.5", "HISS": 1.95, "r²SCAN": 0.75}, "emitted_light_eV": {"HSE06": 2.77, "DD-r²SCAN": 3.57, "HISS": 3.22, "r²SCAN": 1.99}, "its_width_at_0_K_eV": {"HSE06": 0.68, "DD-r²SCAN": 0.69, "HISS": 0.7, "r²SCAN": 0.66}, "absorbed_light_that_frees_the_carrier_eV": {"HSE06": 7.46, "DD-r²SCAN": 8.53, "HISS": 8.17, "r²SCAN": 6.6}, "direct_multiphonon_cross_section_at_300_K_cm²": {"HSE06": "under 1e-24", "DD-r²SCAN": "under 1e-24", "HISS": "under 1e-24", "r²SCAN": 1.3e-24}, "in_HSE06": {"coupling_eV_per_u½Å": 0.021, "coupling_taken_at": "Hf_Al–Si_Al(+1)", "Sommerfeld_factor_at_300_K": 0.0013}}, "agreement_between_methods": {"the_level_lies": {"in the gap's upper half": "HSE06, DD-r²SCAN, HISS and r²SCAN"}, "the_lower_barrier_on_the_curves_is": {"the electron's": "DD-r²SCAN and HISS"}, "the_electron's_capture_is": {"inverted": "HSE06, DD-r²SCAN, HISS and r²SCAN"}, "the_hole's_capture_is": {"inverted": "HSE06, DD-r²SCAN, HISS and r²SCAN"}, "range_of_λ_among_the_hybrids_as_percent_of_its_mean": 6}, "atoms_in_HSE06": {"orbital_that_takes_the_carrier": "By Löwdin's projections at x = 0.5 and one k-point, which can make like atoms differ, it has 27% on Si1 (mostly s), 27% on Hf1 (mostly d), 10% on O6 (mostly p), 10% on O4 (mostly p) and 10% on O5 (mostly p), and 1% on the half of the atoms that is furthest from the defect.", "bonds_and_near_distances_that_change_most_Å_from_+2_to_+1": ["O6–Si1 1.907 → 2.398", "O4–Si1 1.907 → 2.398", "O5–Si1 1.907 → 2.398", "Al2–O6 1.959 → 1.814", "Al1–O5 1.959 → 1.814", "O4–Al3 1.959 → 1.814"], "columns": "atom | place at x = 0, in Å from the defect's middle | move to x = 1, in Å | moments at x = 0 and 1, in μB | Bader charges likewise", "nearest_atoms": ["Hf1 | 0.00 0.00 1.42 | 0.00 0.00 -0.40 | 0.00 0.16 | 2.73 2.66", "Si1 | 0.00 0.00 -1.42 | 0.00 0.00 -0.27 | 0.00 0.34 | 3.30 2.56", "O1 | -0.85 1.30 -2.21 | -0.01 0.02 -0.05 | 0.00 0.03 | -1.71 -1.72", "O2 | -0.70 -1.38 -2.21 | -0.01 -0.02 -0.05 | 0.00 0.03 | -1.71 -1.72", "O3 | 1.55 0.09 -2.21 | 0.03 0.00 -0.05 | 0.00 0.03 | -1.71 -1.72", "O4 | -1.44 -0.03 -0.17 | -0.30 0.02 0.13 | 0.00 0.10 | -1.63 -1.58", "O5 | 0.75 -1.23 -0.17 | 0.14 -0.27 0.13 | 0.00 0.10 | -1.63 -1.58", "O6 | 0.69 1.27 -0.17 | 0.17 0.25 0.13 | 0.00 0.10 | -1.63 -1.58", "O7 | 1.83 -0.10 2.10 | -0.07 -0.03 0.02 | 0.00 0.00 | -1.59 -1.63", "O8 | -0.83 1.64 2.10 | 0.07 -0.05 0.02 | 0.00 0.00 | -1.58 -1.63", "O9 | -1.00 -1.54 2.10 | 0.01 0.08 0.02 | 0.00 0.00 | -1.58 -1.63", "Al1 | 2.48 -1.41 0.73 | 0.01 -0.04 0.06 | 0.00 0.01 | 2.59 2.59", "Al2 | -0.02 2.85 0.73 | 0.03 0.03 0.06 | 0.00 0.01 | 2.59 2.59", "Al3 | -2.46 -1.44 0.73 | -0.04 0.01 0.06 | 0.00 0.01 | 2.59 2.59"]}, "curves_in_HSE06": {"columns": "x | Q in u½Å | the cell's energy in eV above its own minimum, of Hf_Al–Si_Al(+2) | of Hf_Al–Si_Al(+1). Brackets mark a point that the curve leaves out, as one charge's electrons are changing their state there or before it, and a dash one that wasn't obtained.", "points": ["-0.60 | -3.84 | 2.649 | (3.894)", "-0.47 | -2.98 | 1.440 | (2.680)", "-0.33 | -2.09 | 0.634 | (1.850)", "-0.19 | -1.24 | 0.204 | (1.383)", "0.00 | 0.00 | 0.000 | (1.104)", "0.25 | 1.60 | 0.249 | (1.162)", "0.50 | 3.19 | 0.866 | 0.769", "0.75 | 4.79 | 1.729 | 0.209", "1.00 | 6.39 | 2.792 | 0.000", "1.21 | 7.71 | 3.821 | 0.151", "1.41 | 9.02 | 4.980 | 0.605", "1.62 | 10.38 | 6.343 | 1.403", "1.85 | 11.79 | 7.980 | 2.601"]}, "repeats": {"HSE06_in_80_sites_at_one_k_point": {"level_above_valence_band_eV": 5.91, "distance_u½Å": 6.19, "relaxation_energies_eV": [3.21, 1.49], "barriers_eV": {"electron": "not found, as the level stops moving", "hole": 1.26}}, "HSE06_in_380_sites_at_one_k_point": {"level_above_valence_band_eV": 5.94, "distance_u½Å": 6.43, "relaxation_energies_eV": [3.17, 1.51], "barriers_eV": {"electron": "not found, as the level stops moving", "hole": 1.52}, "cross_sections_at_300_K_cm²": {"hole": "under 1e-24"}}, "electron's_barrier_in_HSE06_by_a_search_in_all_coordinates_eV": "0.11, by extrapolation"}, "host_crystal": {"primitive_cell_Å": ["-4.7596 0.0000 0.0000", "2.3798 -4.1219 0.0000", "-2.3798 1.3740 4.3321"], "supercell_matrix": [[-2, -3, -1], [0, 2, -1], [3, 0, -1]], "nearest_image_Å": 12.7, "means_over_directions_in_r²SCAN": {"optical_permittivity": 3.1, "static_permittivity": 10.1, "mean_longitudinal_optical_phonon_meV": 108}, "masses_of_one_band_and_valley_in_HSE06": {"electron": {"density_of_states": 0.38, "harmonic_mean": 0.38}, "hole": {"density_of_states": 2.1, "harmonic_mean": 0.9}}}, "notes_on_the_results": {"notes_with_values_in_HSE06_unless_they_name_another_method": ["This Hf_Al–Si_Al(+2) lies 0.16 eV above the lowest that was found at that charge, and so is metastable. The level between the two charges' lowest states is at 6.11 eV from the valence band's edge.", "Hf_Al–Si_Al(+1) is never the lowest charge (a negative U), by at least 0.64 eV: +2 and 0 are equal at 5.47 eV from the valence band's edge.", "In the search for starts this pair at +2 lay above its separated parts at every Fermi level, so there it isn't bound, and would last only while they can't move.", "In HSE06 and r²SCAN the level stops moving along the line before it reaches the conduction band. An excited state, which an extended curve may follow, or other motions could still take it there, so this doesn't show that electrons are captured slowly.", "In HSE06, DD-r²SCAN, HISS and r²SCAN the carrier changes its orbital on the defect between the minima. The curves keep to one orbital, so barriers beyond that change are less sure."]}, "run_times": ["HSE06 relaxation and search for lower electronic states in our DFT code, 4 runs (190 atoms): 23 to 36 s each on one H100.", "HSE06 in our DFT code: both charges' relaxations, the points of both curves, and the searches for lower electronic states, 3 runs (80 to 380 atoms): 96 to 532 s each on one H100.", "HSE06 relaxation of the perfect supercell, and band edges in the primitive cell, in our DFT code, 3 runs (80 to 380 atoms): 9 to 22 s each on one H200.", "HSE06 electron–phonon couplings with the band edges in our DFT code, 2 runs (190 to 380 atoms): 147 to 372 s each on one H100.", "DD-r²SCAN in our DFT code: both charges' relaxations, the points of both curves, and the searches for lower electronic states (190 atoms): 258 s on one H100.", "DD-r²SCAN relaxation of the perfect supercell, and band edges in the primitive cell, in our DFT code (190 atoms): 14 s on one H200.", "HISS in our DFT code: both charges' relaxations, the points of both curves, and the searches for lower electronic states (190 atoms): 280 s on one H100.", "HISS relaxation of the perfect supercell, and band edges in the primitive cell, in our DFT code (190 atoms): 28 s on one H200.", "r²SCAN in our DFT code: both charges' relaxations, the points of both curves, and the searches for lower electronic states (190 atoms): 668 s on 32 vCPUs (Intel Xeon 6975P-C).", "r²SCAN relaxation of the perfect supercell, and band edges in the primitive cell, in our DFT code (190 atoms): 12 s on 32 vCPUs (AMD EPYC).", "HSE06 search for the two states' crossing in all coordinates, in our DFT code (190 atoms): 685 s on one H100.", "two points in the RPA on HSE06's orbitals in our DFT code, in the small cell, 2 runs (80 atoms): 91 to 140 s each on one H100."]}